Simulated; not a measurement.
{"formula": "Mg2IrH5", "space_group": "I4mm", "property": "electric field gradients and quadrupole couplings", "method": {"name": "r²SCAN", "program": "dft", "known_error": "These runs use's own PAW data, which differ from the ground state's."}, "notes": ["The gradients are for atoms at rest. Vzz is the tensor's principal value of largest size. A coupling is the size of eQVzz/h, for the isotope's tabulated quadrupole moment Q (Stone, IAEA, INDC(NDS)-0833, 2021). A site's number counts its element's sites in the structure's order.", "Spin–orbit coupling is left out, which can move the gradients at and beside Ir. In our tests it moved some heavy elements' by next to nothing, and Bi's in Bi₂Se₃ by over half.", "Our tests had no ²H."], "values": {"sites": {"Mg": {"Vzz_1e21_V_per_m2": -0.63, "asymmetry": 0.61, "isotope": "25Mg", "quadrupole_coupling_size_MHz": 3.01, "highest_NQR_line_MHz": 0.848}, "Ir": {"Vzz_1e21_V_per_m2": -4.91, "asymmetry": 0.0, "Vzz_axis": "along c (towards a neighbouring H)", "isotope": "191Ir", "quadrupole_coupling_size_MHz": 96.8, "highest_NQR_line_MHz": 48.4}, "H1": {"Vzz_1e21_V_per_m2": 0.96, "asymmetry": 0.0, "isotope": "2H", "quadrupole_coupling_size_MHz": 0.067, "highest_NQR_line_MHz": 0.05}, "H2": {"Vzz_1e21_V_per_m2": 1.22, "asymmetry": 0.08, "isotope": "2H", "quadrupole_coupling_size_MHz": 0.085, "highest_NQR_line_MHz": 0.065}}}, "structure": {"cell": {"a": 4.562, "c": 6.97}, "sites": [["Mg", "4b", 0, 0.5, 0], ["Ir", "2a", 0, 0, 0.2481], ["H", "2a", 0, 0, 0.0083], ["H", "8c", 0.2448, 0.2448, 0.7615]], "relaxed_in": "r²SCAN", "starting_structure": "a calculated one from the Alexandria database"}, "ground_state": {"method": "r²SCAN", "program": "dft", "energy_above_hull_meV_per_atom": 0, "magnetic_order": "none"}, "notes_on_the_results": {"notes": ["By Löwdin's projections in the DFT code, Ir's d orbitals hold 8.35 electrons, and dxy + dx²−y² − (dxz + dyz)/2 − dz² is −0.28, with z along the axis of Vzz. These counts move charge from anions to cations, so they compare only between sites with like neighbours, and to about 0.03 electron. A positive imbalance makes Vzz more positive, but uneven p orbitals, which aren't counted, often outweigh it.", "The gradient at Ir is less sure than the known error says.", "The remaining notes are on the crystal's structure and ground state.", "At its size, the gap in r²SCAN is typically 20 to 40% too narrow, by our tests, and can be under half the real one."]}, "run_times": {"this_property": ["r²SCAN single point with electric field gradients (8 atoms, 8×8×8 k-mesh): 11 s on 4 vCPUs (Intel Xeon).", "r²SCAN single point (8 atoms, 8×8×8 k-mesh): 12 s on 4 vCPUs (Intel Xeon).", "Together these used 92 vCPU-seconds."]}}